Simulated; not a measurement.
{"formula": "SrIn2As2O7", "space_group": "R32", "property": "Pockels effect", "method": {"name": "r²SCAN perturbation theory for χ⁽²⁾, the Raman tensors, the Born charges and the vibrations at Γ, in a clamped cell at 0 K and at low optical frequency", "program": "The DFT code, with our own scripts for combining those by Veithen, Gonze and Ghosez's formula", "known_error": "In our tests of χ⁽²⁾, from which the electrons' part follows, on 17 crystals with gaps over 1.5 eV in r²SCAN, a main entry was typically 15% from the one measured with infrared light and at worst 3 times it, in NaNO₂, and small entries were far rougher."}, "notes": ["The electrons' response keeps r²SCAN's own gap, which is about 3.4 eV on its k-mesh, though a mesh can miss the band edges. The electrons' part of r doesn't rest on the vibrations, and is given for its own best directions.", "The remaining notes are on the crystal's structure and ground state.", "The gap in r²SCAN is typically 20 to 30% too narrow, by our tests."], "structure": {"cell": {"a": 5.479, "c": 26.031}, "sites": [["Sr", "3a", 0, 0, 0], ["In", "6c", 0, 0, 0.4248], ["As", "6c", 0, 0, 0.2395], ["O", "3b", 0, 0, 0.5], ["O", "18f", 0.0412, 0.3936, 0.94]], "relaxed_in": "r²SCAN", "starting_structure": "a guess, made by putting other elements into a known structure and scaling its cell"}, "values": {"largest_r_pm_per_V": null, "largest_n3r_pm_per_V": null, "largest_n3r_over_the_permittivity_along_the_field_pm_per_V": null, "largest_electrons_part_pm_per_V": 1.05, "refractive_indices_for_light_polarised": {"across c": 1.798, "along c": 1.7}}, "ground_state": {"method": "r²SCAN", "program": "dft", "energy_above_hull_meV_per_atom": 146, "magnetic_order": "none"}, "notes_on_the_results": {"notes": ["No r is given. A vibration at Γ is imaginary, at 59i cm⁻¹, so in r²SCAN the crystal would distort, unless zero-point motion or heat holds it. The ions' response is given only at a minimum. That vibration's kinetic energy is 97% O. Moving the atoms along the vibration at 59i cm⁻¹ would lower the space group to C2, or further, depending on how its components are combined."]}, "run_times": {"this_property": ["r²SCAN DFPT Raman tensors and χ⁽²⁾ with their ground state (12 atoms, 3×3×3 k-mesh, 4×4×4 k-mesh for the density and further k-points of its own for the field's response): 31 s on 16 vCPUs (AMD EPYC).", "r²SCAN DFPT Γ-point phonons, permittivity and Born charges with their ground state (12 atoms, 49 k-points, further k-points of its own for the field's response): 27 s on 16 vCPUs (AMD EPYC).", "Together these used 15 vCPU-minutes."]}}